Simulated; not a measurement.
{"formula": "Sc3As2Te", "space_group": "I4/mmm", "property": "relaxed structure and formation energy", "method": {"name": "r²SCAN", "program": "dft", "known_error": "On compounds other than oxides and halides in our tests, it missed measured formation enthalpies by 0.06 eV per atom and volumes by 1.6% on average. Its competing phases and elements may have used one too. Put on one zero, their energies agreed within 0.13 meV per atom in nine of ten, but about one magnetic run in fifty ended in another state."}, "notes": ["A learned potential took the relaxation's first steps, and DFT finished it. No distortion of lower symmetry was looked for, except any that an order of spins or orbitals brings, so the crystal may be unstable against one.", "The values with spin–orbit coupling rest on a further run, with no atom moved. All the others leave it out.", "The hull is built from a list of measured and predicted phases of these elements, in the same method. Most of those were relaxed by a learned potential and then loosely by DFT, which in a few left the potential's cell as it was.", "In our tests the cohesive energies of 22 transition metals missed by 0.4 eV per atom on average, and a compound carries its elements' errors in proportion.", "The states at the Fermi level are averaged over about 0.1 eV.", "A label such as Sc1 counts that element's sites, in the structure's order.", "The formation energy is relative to hcp Sc (ferromagnetic in r²SCAN, unlike the real metal; the moments lower that metal by about 40 meV per Sc atom), black As (not its usual form) and trigonal Te."], "caution": "Some of these results are doubtful; see the notes after them.", "structure": {"cell": {"a": 3.979, "c": 16.777}, "sites": [["Sc", "2a", 0, 0, 0], ["Sc", "4e", 0, 0, 0.3234], ["As", "4e", 0, 0, 0.1644], ["Te", "2b", 0, 0, 0.5]], "relaxed_in": "r²SCAN", "before_relaxation": {"source": "a calculated one from the Alexandria database", "space_group": "I4/mmm", "cell": {"a": 4.003, "c": 16.683}, "sites": [["Sc", "2a", 0, 0, 0], ["Sc", "4e", 0, 0, 0.3236], ["As", "4e", 0, 0, 0.1641], ["Te", "2b", 0, 0, 0.5]]}}, "values": {"formation_energy_eV_per_atom": -1.487, "energy_above_hull_meV_per_atom": 89, "cohesive_energy_eV_per_atom": 4.84, "band_gap_eV": 0.0, "states_at_fermi_level_per_eV_per_atom": 0.32, "unenhanced_sommerfeld_coefficient_mJ_per_K2_per_mol_of_atoms": 0.75, "density_g_per_cm3": 5.15, "volume_Å3_per_atom": 22.14, "magnetic_order": "none", "formation_energy_with_spin_orbit_eV_per_atom": -1.484, "band_gap_with_spin_orbit_eV": 0.0, "states_at_fermi_level_with_spin_orbit_per_eV_per_atom": 0.32, "dimensions_of_bonding": 3, "is_polar": false, "nearest_neighbours_Å": {"Sc–As": 2.67, "Sc–Te": 2.81}, "neighbours": {"Sc1": "2 As at 2.76 Å and 4 Te at 2.81 Å [ScAs₂Te₄ octahedron]", "Sc2": "5 As (1 at 2.67 and 4 at 2.82 Å) and 1 Te at 2.96 Å [ScAs₅Te octahedron, angles 86 to 94°]", "As": "6 Sc (1 at 2.67, 1 at 2.76 and 4 at 2.82 Å)", "Te": "6 Sc (4 at 2.81 and 2 at 2.96 Å)"}, "shortest_distances_of_other_pairs_Å": {"Sc–Sc": 3.74}, "lowest_mixture_of_other_formulas": [{"formula": "Sc4As3Te", "space_group": "P6_3/mmc", "share_of_atoms": 0.667, "formation_energy_eV_per_atom": -1.579, "structure_is_by_analogy": true}, {"formula": "Sc2AsTe", "space_group": "P6_3/mmc", "share_of_atoms": 0.333, "formation_energy_eV_per_atom": -1.547, "structure_is_by_analogy": true}], "energy_above_that_mixture_meV_per_atom": 82}, "notes_on_the_results": {"notes": ["Through its 2 As and 4 Te, Sc1 shares edges with 12 Sc, and corners with 6 Sc (Sc–As/Te–Sc 180°). Through its 5 As and 1 Te, Sc2 shares edges with 12 Sc, and corners with 6 Sc (Sc–As/Te–Sc 172 to 180°).", "The crystal lies 89 meV per atom above another structure of this formula, one built by analogy with a form of Sc₃P₂Te, in space group P6_3/mmc. That structure has a formation energy of −1.576 eV per atom and 22.0 Å³ per atom, and is listed with 12 atoms in its primitive cell. On its own mesh of k-points, that structure's gap is zero in r²SCAN.", "No lower state came from starting with parallel or opposed spins."]}, "run_times": {"relaxation_and_ground_state": ["The learned potential PET-MAD, first guess at the structure, which DFT may not use (6 atoms): 11 s on 4 vCPUs (AMD EPYC).", "r²SCAN single point, 10 runs: from 5 s (6 atoms, 64 k-points, spin-polarised) to 41 s (12 atoms, 196 k-points, spin-polarised, light settings) on 4 vCPUs (AMD EPYC), summing to 2.0 min.", "r²SCAN single point, 2 runs (12 atoms, spin-polarised, light settings): 11 s (200 k-points) and 19 s (288 k-points) on 16 vCPUs (AMD EPYC).", "r²SCAN relaxation (6 atoms, 400 k-points, 4 steps): 23 s on 4 vCPUs (AMD EPYC).", "r²SCAN single point with band energies (6 atoms, 400 k-points, bands at 157 k-points): 12 s on 4 vCPUs (AMD EPYC).", "r²SCAN single point with density of states (6 atoms, 144 k-points, 1,152-point k-mesh for the density of states): 12 s on 4 vCPUs (AMD EPYC).", "r²SCAN+SOC single point with density of states (6 atoms, 144 k-points, 1,152-point k-mesh for the density of states): 7 s on 16 vCPUs (AMD EPYC).", "Together these used 22 vCPU-minutes."]}}